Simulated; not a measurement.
{"formula": "Sr2La2MgTi3O12", "space_group": "P2_1/c", "property": "effective masses", "method": {"name": "r²SCAN without spin–orbit coupling or phonons, as the bare bands' conductivity masses, averaged over each edge's carriers at 300 K", "program": "The DFT code and BoltzTraP2 26.3.1", "known_error": "In our tests against HSE06 with spin–orbit coupling, r²SCAN's mean masses were 8% off for the electrons of 12 semiconductors and 13% off for the holes of nine, which were mostly too light."}, "notes": ["A carrier's mass is the harmonic mean over directions.", "The distance to the next band is the least at one k-point, among the states within 0.1 eV of the edge.", "Values are capped at 50 mₑ. A heavier mass is only rough, and the interpolation's noise can make it far too light.", "The remaining notes are on the crystal's structure and ground state.", "The gap in r²SCAN is typically 20 to 30% too narrow, by our tests."], "values": {"electron_mass_mₑ": 0.75, "electron_masses_by_direction_mₑ": {"along c": 0.48, "along b": 0.52, "along a": "over 50"}, "electron_density_of_states_mass_mₑ": 1.2, "effective_density_of_conduction_states_at_300_K_per_cm3": 3.4e+19, "conduction_bottom_at": "Γ", "distance_to_the_next_conduction_band_eV": 0.22, "hole_mass_mₑ": 2.8, "hole_masses_by_direction_mₑ": {"along c": 1.4, "along b": 3.0, "along a": "over 50"}, "hole_density_of_states_mass_mₑ": 5.0, "effective_density_of_valence_states_at_300_K_per_cm3": 2.8e+20, "valence_top_at": "Γ", "distance_to_the_next_valence_band_eV": 0.0}, "structure": {"cell": {"a": 15.638, "b": 5.559, "c": 5.557, "beta": 89.93}, "sites": [["Sr", "4e", 0.3773, 0.0004, 0.5061], ["La", "4e", 0.1178, 0.5046, 0.0288], ["Mg", "2a", 0, 0, 0], ["Ti", "2b", 0.5, 0, 0], ["Ti", "4e", 0.2507, 0.0053, 0.0186], ["O", "4e", 0.0151, 0.6968, 0.8038], ["O", "4e", 0.1314, 0.0609, 0.9896], ["O", "4e", 0.2357, 0.7423, 0.7554], ["O", "4e", 0.2648, 0.2459, 0.7437], ["O", "4e", 0.3759, 0.5432, 0.4983], ["O", "4e", 0.4899, 0.2549, 0.7551]], "relaxed_in": "r²SCAN", "starting_structure": "a calculated one from the Materials Project"}, "ground_state": {"method": "r²SCAN", "program": "dft", "energy_above_hull_meV_per_atom": 21, "magnetic_order": "none"}, "notes_on_the_results": {"notes": ["Electrons, whose edge lies at Γ: 0.48 mₑ along c, 0.52 along b and over 37000 along a, with a harmonic mean of 0.75. Their density-of-states mass, with all bands and valleys, is 1.22 mₑ. At the edge's own wavevector, the next band lies 0.26 eV higher. Among the states within 0.1 eV of the edge, that vertical distance falls to about 0.22 eV.", "Holes, whose edge lies at Γ: 1.39 mₑ along c, 2.95 along b and 220 along a, with a harmonic mean of 2.82. Their density-of-states mass, with all bands and valleys, is 5.05 mₑ. At the edge's own wavevector, the next band lies 0.03 eV lower. Among the states within 0.1 eV of the edge, that vertical distance falls to zero."]}, "run_times": {"this_property": ["r²SCAN single point with band energies, 5 runs (40 atoms, 18 k-points): from 17 s (bands at 39 k-points) to 3.8 min (bands at 320 k-points) on 16 vCPUs, summing to 9.4 min.", "r²SCAN single point with band energies (40 atoms, 18 k-points, bands at 1 k-point): 27 s on 4 vCPUs (Intel Xeon).", "BoltzTraP2, band interpolation and Boltzmann transport (40 atoms, 14 bands, 507 irreducible k-points): 7 s on 4 vCPUs (Intel Xeon).", "Together these used 2.6 vCPU-hours."]}}